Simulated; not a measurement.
{"formula": "NbMnGa2", "space_group": "P4/mmm", "property": "magnetic moments under pressure", "method": {"name": "r²SCAN, from cells of slightly less and more volume with the shape and atoms relaxed, at 0 K", "program": "dft", "known_error": "In our tests of r²SCAN on three strongly magnetic metals, the net moment's fall with pressure was within 12% of the measured one in two of them, but three times too small in YFe₂, and in 29 crystals whose d ln m/d ln V was 1 or more, another meta-GGA found no magnetic order in half, and typically differed by a factor of two in the rest."}, "notes": ["The remaining notes are on the crystal's structure and ground state.", "r²SCAN can give a metal moments that are too large, or that the real one lacks, and can choose the wrong order."], "values": {"log_moment_slope_with_log_volume": 0.66, "hydrostatic_bulk_modulus_GPa": 130}, "structure": {"cell": {"a": 3.971, "c": 3.898}, "sites": [["Nb", "1a", 0, 0, 0], ["Mn", "1c", 0.5, 0.5, 0], ["Ga", "2e", 0, 0.5, 0.5]], "relaxed_in": "r²SCAN", "starting_structure": "a calculated one from the Alexandria database"}, "ground_state": {"method": "r²SCAN", "program": "dft", "energy_above_hull_meV_per_atom": 11, "magnetic_order": "antiferromagnetic"}, "notes_on_the_results": {"notes": ["With 2% less and more volume (steps of 0.02 in ln V), and the shape and atoms relaxed, in the same magnetic order, the pressure changes by +2.75 and −2.45 GPa, which is a bulk modulus of 130 GPa. Each 1% of volume changes a by 0.37% and c by 0.25%.", "The integral of the spin density's size, which is 1.06 μB per atom, changes by −1.33% when squeezed and by +1.32% when stretched, so d ln m/d ln V is 0.66."]}, "run_times": {"this_property": ["r²SCAN relaxation in a fixed cell, 7 runs (8 atoms, 9×9×9 k-mesh, spin-polarised, 1 step): 8 to 19 s each on 16 vCPUs, summing to 90 s."]}}